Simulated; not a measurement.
{"material": "La(001) on Ta₂C(0001) (anti-CdI₂ structure)", "family": "metal films on conducting carbides and nitrides", "design": {"metal": "La(001)", "substrate": "Ta2C(0001)"}, "interface": "La(001) on Ta₂C(0001) (anti-CdI₂ structure)", "metal_structure": "fcc", "model": "A clean film on a clean face, at 0 K. It is strained to a common cell with at least six of its atoms to a layer, and never to a smaller one or a multiple of that, even where the two lattices match, so it usually meets the face at many different sites. The work of adhesion is the work to part them, or twice the metal's surface energy if that is less. The contact angle follows from it by the Young–Dupré equation.", "method": "r²SCAN+rVV10 with PAW at 450 eV, in the DFT code. The learned potential PET-MAD searched for the face's reconstruction and the film's placing, and DFT relaxed the lowest that it found, with the ceramic's lower half held and the film's outer layers rigid. There is no dipole correction. Each material's crystal and surface energy, and an insulator's band edges, were calculated once beforehand, and aren't among this design's timed runs.", "check_against_measurements": {"summary": "The work of adhesion was compared with published wetting, mostly read at second hand (Samsonov 1980, Xiao 1996, Nicholas 1998, Frage 2002, and others). Nearly all is of liquid drops, whose works were divided by 0.78, the median ratio of the liquids' measured tensions to the calculated surface energies. Only six pairs on these crystals were scored, too few for a verdict. Changes between Ag, Cu, Co and Ni on TiN were 0.89 J/m² off, against 1.68 for predicting none. The one change of substrate was 2.7 J/m² off, against a single doubtful angle for Co on ZrN, so the least change is supported only for a change of metal. On TiN and TiC, Ag, Cu, Co and Sn came out 0.5 to 1.2 J/m² too high. Pairs that reacted in the laboratory or were disputed were left out, though some are allowed here, such as Co on TiC. The angle was not scored, and the height is unchecked. Those six are all on the rock salt structure. Two that were found later, Cu on Mo₂C and Ag on Ti₂SnC, were missed by 0.1 and 0.2 J/m². The second was calculated to wet fully, so its value is just twice silver's surface energy. The other structures are unchecked, as are films of Sb, Bi and compounds.", "properties": {"work of adhesion": {"bar": "missed, with an error in a change of 1.30 J/m² where at most 0.45 was allowed, on 4 independent changes where 8 were needed", "least_change_taken_as_resolved": "1.5 J/m²"}}}, "known_limit": "The work to part is the strained film's, while the metal's surface energy is the unstrained one. The contact angle, the cap on the work of adhesion and any interface energy therefore mix the two, and may be biased where the strain changes the film's area by over 5%, as it does in this cell. The size of that bias wasn't calculated.", "work_of_adhesion_J_per_m2": 1.68, "work_to_part_J_per_m2": 2.74, "work_to_part_before_sides_relax_J_per_m2": 2.87, "work_to_part_by_PET_MAD_J_per_m2": 2.5, "given_back_as_sides_relax_J_per_m2": {"film": 0.08, "ceramic": 0.05}, "contact_angle_degrees": 0, "metal_surface_energy_J_per_m2": 0.84, "ceramic_surface_energy_mean_of_both_faces_J_per_m2": 3.41, "first_layer_above_highest_ceramic_atom_angstrom": 2.68, "first_layer_to_nearest_ceramic_atom": {"La–Ta": {"least_angstrom": 2.8, "mean_angstrom": 3.0, "film_atoms": 8, "film_atoms_near_the_least": 6, "near_means_within_angstrom": 0.35}, "La–C": {"least_angstrom": 4.21, "mean_angstrom": 4.24, "film_atoms": 8, "film_atoms_near_the_least": 8, "near_means_within_angstrom": 0.35}}, "in_the_top_angstrom_of_a_cell_of_the_bare_face": "1 Ta", "area_angstrom2": 116.7, "film_principal_strains": [0.0381, 0.0275], "angle_as_laid_between_film_shortest_in_plane_bond_and_face_shortest_repeat_degrees": 15.3, "k_mesh": [5, 1, 1], "crystals": ["Ta₂C is indexed in P-3m1, with a = 3.103 Å, c = 4.933 Å, as DFT relaxed it. It started from the Crystallography Open Database's entry 8101059, which PET-MAD relaxed first."], "structure_relaxed_by_PET_MAD": {"cell_angstrom": [[-4.654, 2.687, 0.0], [-10.86, -18.81, 0.0], [0.0, 0.0, 29.162]], "elements": ["Ta", "Ta", "Ta", "Ta", "Ta", "Ta", "Ta", "Ta", "Ta", "Ta", "Ta", "Ta", "Ta", "Ta", "C", "C", "C", "C", "C", "C", "C", "C", "C", "C", "C", "C", "C", "C", "Ta", "Ta", "Ta", "Ta", "Ta", "Ta", "Ta", "Ta", "Ta", "Ta", "Ta", "Ta", "Ta", "Ta", "Ta", "Ta", "Ta", "Ta", "Ta", "Ta", "Ta", "Ta", "Ta", "Ta", "Ta", "Ta", "Ta", "Ta", "C", "C", "C", "C", "C", "C", "C", "C", "C", "C", "C", "C", "C", "C", "Ta", "Ta", "Ta", "Ta", "Ta", "Ta", "Ta", "Ta", "Ta", "Ta", "Ta", "Ta", "Ta", "Ta", "La", "La", "La", "La", "La", "La", "La", "La", "La", "La", "La", "La", "La", "La", "La", "La", "La", "La", "La", "La", "La", "La", "La", "La", "La", "La", "La", "La", "La", "La", "La", "La"], "positions_angstrom": [[-10.858, -15.228, 5.5], [-13.961, -15.228, 5.5], [-9.307, -12.541, 5.5], [-12.41, -12.541, 5.5], [-7.756, -9.854, 5.5], [-10.858, -9.854, 5.5], [-6.204, -7.166, 5.5], [-9.307, -7.166, 5.5], [-4.653, -4.479, 5.5], [-7.756, -4.479, 5.5], [-3.101, -1.792, 5.5], [-6.204, -1.792, 5.5], [-1.55, 0.895, 5.5], [-4.653, 0.895, 5.5], [-13.962, -13.436, 6.71], [-12.411, -16.123, 6.71], [-12.411, -10.749, 6.71], [-10.859, -13.436, 6.71], [-10.859, -8.062, 6.71], [-9.308, -10.749, 6.71], [-9.308, -5.375, 6.71], [-7.756, -8.062, 6.71], [-7.756, -2.688, 6.71], [-6.205, -5.375, 6.71], [-6.205, -0.0, 6.71], [-4.654, -2.688, 6.71], [-4.654, 2.687, 6.71], [-3.102, -0.0, 6.71], [-12.411, -14.331, 7.956], [-10.86, -17.018, 7.956], [-10.86, -11.644, 7.956], [-9.308, -14.331, 7.956], [-9.308, -8.957, 7.956], [-7.757, -11.644, 7.956], [-7.757, -6.27, 7.956], [-6.206, -8.957, 7.956], [-6.206, -3.583, 7.956], [-4.654, -6.27, 7.956], [-4.654, -0.896, 7.956], [-3.103, -3.583, 7.956], [-3.103, 1.791, 7.956], [-1.551, -0.896, 7.956], [-10.856, -15.227, 10.384], [-13.964, -15.236, 10.392], [-9.306, -12.53, 10.405], [-12.402, -12.532, 10.393], [-7.758, -9.858, 10.386], [-10.868, -9.863, 10.399], [-6.198, -7.152, 10.399], [-9.304, -7.162, 10.385], [-4.66, -4.49, 10.395], [-7.762, -4.479, 10.408], [-3.096, -1.785, 10.39], [-6.204, -1.794, 10.384], [-1.559, 0.889, 10.409], [-4.648, 0.91, 10.407], [-9.298, -16.124, 11.622], [-12.413, -16.144, 11.641], [-7.757, -13.429, 11.664], [-10.839, -13.419, 11.643], [-6.206, -10.768, 11.628], [-9.315, -10.754, 11.653], [-4.648, -8.047, 11.653], [-7.741, -8.051, 11.626], [-3.11, -5.391, 11.648], [-6.21, -5.372, 11.666], [-1.529, -2.673, 11.635], [-4.652, -2.698, 11.623], [-0.005, 0.001, 11.666], [-3.102, 0.01, 11.662], [-12.38, -14.348, 12.807], [-10.839, -17.008, 12.865], [-10.87, -11.642, 12.966], [-9.306, -14.349, 12.875], [-9.283, -8.954, 12.829], [-7.756, -11.623, 12.933], [-7.772, -6.282, 12.919], [-6.192, -8.982, 12.822], [-6.196, -3.569, 12.894], [-4.662, -6.263, 12.976], [-4.649, -0.921, 12.85], [-3.072, -3.591, 12.809], [-3.106, 1.811, 12.964], [-1.571, -0.904, 12.95], [-12.854, -14.007, 15.55], [-13.736, -10.323, 15.648], [-15.47, -18.622, 15.602], [-16.498, -15.075, 15.64], [-18.158, -23.437, 15.683], [-19.226, -19.723, 15.554], [-20.985, -28.181, 15.576], [-21.862, -24.312, 15.565], [-15.108, -12.691, 18.39], [-11.456, -11.684, 18.315], [-17.841, -17.409, 18.348], [-14.133, -16.325, 18.346], [-20.54, -22.033, 18.314], [-16.825, -21.063, 18.382], [-23.237, -26.789, 18.349], [-19.551, -25.801, 18.362], [-12.774, -14.028, 21.047], [-13.744, -10.333, 21.047], [-15.489, -18.731, 21.047], [-16.459, -15.036, 21.047], [-18.204, -23.433, 21.047], [-19.174, -19.738, 21.047], [-20.919, -28.136, 21.047], [-21.889, -24.441, 21.047], [-15.102, -12.685, 23.662], [-11.417, -11.677, 23.662], [-17.816, -17.387, 23.662], [-14.132, -16.379, 23.662], [-20.531, -22.09, 23.662], [-16.847, -21.082, 23.662], [-23.246, -26.792, 23.662], [-19.562, -25.784, 23.662]]}, "structure_relaxed_by_DFT": {"cell_angstrom": [[-4.654, 2.687, 0.0], [-10.86, -18.81, 0.0], [0.0, 0.0, 29.162]], "elements": ["Ta", "Ta", "Ta", "Ta", "Ta", "Ta", "Ta", "Ta", "Ta", "Ta", "Ta", "Ta", "Ta", "Ta", "C", "C", "C", "C", "C", "C", "C", "C", "C", "C", "C", "C", "C", "C", "Ta", "Ta", "Ta", "Ta", "Ta", "Ta", "Ta", "Ta", "Ta", "Ta", "Ta", "Ta", "Ta", "Ta", "Ta", "Ta", "Ta", "Ta", "Ta", "Ta", "Ta", "Ta", "Ta", "Ta", "Ta", "Ta", "Ta", "Ta", "C", "C", "C", "C", "C", "C", "C", "C", "C", "C", "C", "C", "C", "C", "Ta", "Ta", "Ta", "Ta", "Ta", "Ta", "Ta", "Ta", "Ta", "Ta", "Ta", "Ta", "Ta", "Ta", "La", "La", "La", "La", "La", "La", "La", "La", "La", "La", "La", "La", "La", "La", "La", "La", "La", "La", "La", "La", "La", "La", "La", "La", "La", "La", "La", "La", "La", "La", "La", "La"], "positions_angstrom": [[-10.858, -15.228, 5.5], [-13.961, -15.228, 5.5], [-9.307, -12.541, 5.5], [-12.41, -12.541, 5.5], [-7.756, -9.854, 5.5], [-10.858, -9.854, 5.5], [-6.204, -7.166, 5.5], [-9.307, -7.166, 5.5], [-4.653, -4.479, 5.5], [-7.756, -4.479, 5.5], [-3.101, -1.792, 5.5], [-6.204, -1.792, 5.5], [-1.55, 0.895, 5.5], [-4.653, 0.895, 5.5], [-13.962, -13.436, 6.71], [-12.411, -16.123, 6.71], [-12.411, -10.749, 6.71], [-10.859, -13.436, 6.71], [-10.859, -8.062, 6.71], [-9.308, -10.749, 6.71], [-9.308, -5.375, 6.71], [-7.756, -8.062, 6.71], [-7.756, -2.688, 6.71], [-6.205, -5.375, 6.71], [-6.205, -0.0, 6.71], [-4.654, -2.688, 6.71], [-4.654, 2.687, 6.71], [-3.102, -0.0, 6.71], [-12.411, -14.331, 7.956], [-10.86, -17.018, 7.956], [-10.86, -11.644, 7.956], [-9.308, -14.331, 7.956], [-9.308, -8.957, 7.956], [-7.757, -11.644, 7.956], [-7.757, -6.27, 7.956], [-6.206, -8.957, 7.956], [-6.206, -3.583, 7.956], [-4.654, -6.27, 7.956], [-4.654, -0.896, 7.956], [-3.103, -3.583, 7.956], [-3.103, 1.791, 7.956], [-1.551, -0.896, 7.956], [-10.861, -15.224, 10.407], [-13.972, -15.235, 10.411], [-9.306, -12.534, 10.436], [-12.406, -12.526, 10.415], [-7.762, -9.859, 10.406], [-10.867, -9.865, 10.424], [-6.197, -7.151, 10.423], [-9.305, -7.159, 10.405], [-4.663, -4.491, 10.421], [-7.756, -4.479, 10.442], [-3.1, -1.78, 10.406], [-6.209, -1.794, 10.406], [-1.556, 0.891, 10.43], [-4.649, 0.908, 10.425], [-9.309, -16.119, 11.625], [-12.423, -16.138, 11.645], [-7.762, -13.428, 11.685], [-10.854, -13.416, 11.653], [-6.211, -10.763, 11.631], [-9.322, -10.756, 11.67], [-4.651, -8.043, 11.666], [-7.748, -8.052, 11.627], [-3.116, -5.385, 11.662], [-6.211, -5.37, 11.693], [-1.542, -2.669, 11.634], [-4.658, -2.694, 11.626], [-0.011, -0.0, 11.678], [-3.104, 0.017, 11.671], [-12.407, -14.336, 12.82], [-10.854, -17.007, 12.873], [-10.877, -11.638, 12.962], [-9.318, -14.343, 12.888], [-9.297, -8.955, 12.844], [-7.755, -11.629, 12.93], [-7.766, -6.284, 12.918], [-6.199, -8.97, 12.832], [-6.198, -3.563, 12.913], [-4.668, -6.26, 12.974], [-4.653, -0.903, 12.851], [-3.09, -3.577, 12.824], [-3.113, 1.806, 12.953], [-1.564, -0.896, 12.935], [-12.69, -14.042, 15.591], [-13.695, -10.267, 15.708], [-15.491, -18.643, 15.646], [-16.515, -15.113, 15.684], [-18.202, -23.484, 15.742], [-19.22, -19.864, 15.6], [-21.02, -28.187, 15.63], [-21.873, -24.317, 15.609], [-15.013, -12.72, 18.427], [-11.334, -11.724, 18.328], [-17.711, -17.439, 18.37], [-14.047, -16.436, 18.337], [-20.468, -22.137, 18.341], [-16.782, -21.161, 18.425], [-23.168, -26.848, 18.404], [-19.469, -25.815, 18.429], [-12.705, -14.063, 20.829], [-13.675, -10.368, 20.829], [-15.42, -18.766, 20.829], [-16.39, -15.071, 20.829], [-18.135, -23.468, 20.829], [-19.105, -19.773, 20.829], [-20.85, -28.17, 20.829], [-21.82, -24.476, 20.829], [-15.032, -12.72, 23.444], [-11.348, -11.712, 23.444], [-17.748, -17.422, 23.444], [-14.063, -16.414, 23.444], [-20.462, -22.124, 23.444], [-16.778, -21.117, 23.444], [-23.177, -26.827, 23.444], [-19.493, -25.819, 23.444]]}, "work_of_adhesion_is_capped": "The calculated work to part is larger than the metal's own work of cohesion, so the work of adhesion is the latter. The work to part is the interface's, and a margin of under about 0.1 J/m² doesn't settle which would break first.", "run_times": ["search of a film's placings with PET-MAD (116 atoms): 54 s on 16 vCPUs (AMD EPYC).", "r²SCAN+rVV10 relaxation of a slab, 5 runs (32 to 116 atoms): 109 to 780 s each on 16 vCPUs (AMD EPYC, Intel Xeon)."]}